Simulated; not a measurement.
{"formula": "Ti5Co4Ga", "space_group": "P4/mmm", "property": "electric field gradients and quadrupole couplings", "method": {"name": "r²SCAN", "program": "dft", "known_error": "In our tests on 74 crystals, none a known magnet or with a U, 83 quadrupole couplings lay typically 10% from the measured ones, but small ones can be far off, and in four salts with nearly degenerate d orbitals Fe's Mössbauer splittings were mostly 1.6 to 3 times too large."}, "notes": ["The gradients are for atoms at rest. Vzz is the tensor's principal value of largest size. A coupling is the size of eQVzz/h, for the isotope's tabulated quadrupole moment Q (Stone, IAEA, INDC(NDS)-0833, 2021). A site's number counts its element's sites in the structure's order.", "The gradients are those of the magnetic state, whose order, uneven filling of the orbitals or slight distortion can give a site a gradient or an asymmetry that the structure's symmetry forbids. Where it makes a site's atoms differ, the largest is given. An NQR line leaves out the hyperfine field of that order, which would split it.", "The remaining notes are on the crystal's structure and ground state.", "r²SCAN puts the magnetic metals Cr, Fe and Co too low in energy beside many of their compounds, so one that has been made can seem unstable, most of all where that element is among its competing phases.", "r²SCAN can give a metal moments that are too large, or that the real one lacks, and can choose the wrong order."], "structure": {"cell": {"a": 3, "c": 15.337}, "sites": [["Ti", "1a", 0, 0, 0], ["Ti", "2g", 0, 0, 0.1943], ["Ti", "2g", 0, 0, 0.3883], ["Co", "2h", 0.5, 0.5, 0.0963], ["Co", "2h", 0.5, 0.5, 0.2903], ["Ga", "1d", 0.5, 0.5, 0.5]], "relaxed_in": "r²SCAN", "starting_structure": "a calculated one from the Alexandria database"}, "values": {"sites": {"Ti1": {"Vzz_1e21_V_per_m2": 0.24, "asymmetry": 0.0, "isotope": "49Ti", "quadrupole_coupling_size_MHz": 1.42, "highest_NQR_line_MHz": 0.304}, "Ti2": {"Vzz_1e21_V_per_m2": -0.47, "asymmetry": 0.0, "isotope": "49Ti", "quadrupole_coupling_size_MHz": 2.79, "highest_NQR_line_MHz": 0.599}, "Ti3": {"Vzz_1e21_V_per_m2": 1.17, "asymmetry": 0.0, "isotope": "49Ti", "quadrupole_coupling_size_MHz": 6.96, "highest_NQR_line_MHz": 1.49}, "Co1": {"Vzz_1e21_V_per_m2": -0.47, "asymmetry": 0.0, "isotope": "59Co", "quadrupole_coupling_size_MHz": 4.72, "highest_NQR_line_MHz": 1.01}, "Co2": {"Vzz_1e21_V_per_m2": 1.63, "asymmetry": 0.0, "isotope": "59Co", "quadrupole_coupling_size_MHz": 16.5, "highest_NQR_line_MHz": 3.54}, "Ga": {"Vzz_1e21_V_per_m2": -3.54, "asymmetry": 0.0, "Vzz_axis": "along c", "isotope": "69Ga", "quadrupole_coupling_size_MHz": 14.7, "highest_NQR_line_MHz": 7.33}}}, "ground_state": {"method": "r²SCAN", "program": "dft", "energy_above_hull_meV_per_atom": 23, "magnetic_order": "ferromagnetic"}, "notes_on_the_results": {"notes": ["By Löwdin's projections, Ga's p orbital along the axis of Vzz holds 1.02 electrons, and the two across it 0.83 each on average. These counts move charge from anions to cations, so they compare only between sites with like neighbours, and to about 0.03 electron. In our tests an imbalance of under 0.2 electron followed the gradient poorly.", "At Ti1, Ti2, Ti3, Co1 and Co2, a coarser mesh of k-points may change the gradient by up to a quarter, or by 0.04 × 10²¹ V/m² where it is small."]}, "run_times": {"this_property": ["r²SCAN single point with electric field gradients, 2 runs (10 atoms, spin-polarised): 47 s (1,350 k-points) and 88 s (2,888 k-points) on 16 vCPUs (AMD EPYC).", "r²SCAN single point (10 atoms, 676 k-points, spin-polarised): 29 s on 16 vCPUs (AMD EPYC).", "Together these used 44 vCPU-minutes."]}}